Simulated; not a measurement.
{"formula": "C22H13BrO3", "space_group": "P-1", "property": "band gap", "method": {"name": "HSE06, without phonons or spin–orbit coupling, but for the values that name the coupling", "program": "dft", "known_error": ""}, "notes": ["Coordinates of k are in the reciprocal axes of the conventional cell."], "structure": {"cell": {"a": 6.825, "b": 10.139, "c": 12.382, "alpha": 75.17, "beta": 76.63, "gamma": 79.74}, "sites": [["C", "2i", 0.0317, 0.2475, 0.453], ["C", "2i", 0.0545, 0.6831, 0.4609], ["C", "2i", 0.0763, 0.8418, 0.5719], ["C", "2i", 0.1816, 0.7556, 0.0382], ["C", "2i", 0.1844, 0.8526, 0.0984], ["C", "2i", 0.2281, 0.79, 0.9195], ["C", "2i", 0.2365, 0.0803, 0.1129], ["C", "2i", 0.235, 0.9834, 0.0416], ["C", "2i", 0.2488, 0.7029, 0.398], ["C", "2i", 0.2698, 0.2203, 0.0517], ["C", "2i", 0.2689, 0.8637, 0.5089], ["C", "2i", 0.2751, 0.9201, 0.8618], ["C", "2i", 0.2801, 0.0193, 0.9215], ["C", "2i", 0.3123, 0.4706, 0.6594], ["C", "2i", 0.3178, 0.2556, 0.9369], ["C", "2i", 0.3272, 0.1583, 0.8671], ["C", "2i", 0.3413, 0.6223, 0.3106], ["C", "2i", 0.3558, 0.7958, 0.4214], ["C", "2i", 0.3691, 0.3914, 0.8636], ["C", "2i", 0.3929, 0.2209, 0.7557], ["C", "2i", 0.4334, 0.3664, 0.7424], ["C", "2i", 0.4471, 0.1683, 0.6509], ["H", "2i", 0.0261, 0.3881, 0.5584], ["H", "2i", 0.0075, 0.8953, 0.6395], ["H", "2i", 0.1422, 0.6542, 0.083], ["H", "2i", 0.1432, 0.8315, 0.1905], ["H", "2i", 0.1831, 0.2628, 0.4046], ["H", "2i", 0.1498, 0.4667, 0.6914], ["H", "2i", 0.2249, 0.7153, 0.8713], ["H", "2i", 0.2355, 0.4691, 0.8702], ["H", "2i", 0.3042, 0.9462, 0.7699], ["H", "2i", 0.3507, 0.9367, 0.5251], ["H", "2i", 0.3513, 0.4487, 0.5745], ["H", "2i", 0.3446, 0.5746, 0.652], ["H", "2i", 0.4876, 0.4286, 0.8896], ["O", "2i", 0.2128, 0.0432, 0.2171], ["O", "2i", 0.2487, 0.5453, 0.2862], ["O", "2i", 0.3403, 0.1019, 0.624], ["Br", "2i", 0.2508, 0.3499, 0.1402]], "relaxed_in": "r²SCAN+rVV10", "starting_structure": "a measured one from the Crystallography Open Database"}, "values": {"band_gap_eV": 2.46, "gap_type": "direct", "valence_top_at": "zone-boundary point k = (0.5, 0, 0)", "conduction_bottom_at": "zone-boundary point k = (0.5, 0, 0)", "least_direct_gap_eV": 2.46, "band_gap_with_spin_orbit_eV": 2.45}, "ground_state": {"method": "r²SCAN+rVV10", "program": "dft", "energy_above_hull_meV_per_atom": 238, "band_gap_eV": 1.79, "magnetic_order": "none"}, "notes_on_the_results": {"notes": ["The valence bands are as high at the zone-boundary point k = (0.5, 0, 0.5), to within 0.01 eV.", "The gap with spin–orbit coupling is HSE06's, less the 0.01 eV that the coupling takes from the gap in r²SCAN on this structure."]}, "run_times": {"this_property": ["HSE06 single point with band energies (78 atoms, 12 k-points, bands at 7 k-points): 55 s on 32 vCPUs (Intel Xeon).", "r²SCAN single point, 2 runs (78 atoms): 23 s (18 k-points) and 30 s (60 k-points) on 16 vCPUs (Intel Xeon).", "r²SCAN single point with band energies, 2 runs (78 atoms, 18 k-points): 28 s (bands at 38 k-points) and 53 s (bands at 84 k-points) on 16 vCPUs (Intel Xeon).", "r²SCAN+SOC single point with band energies (78 atoms, 18 k-points, with a search for the band edges over many further k-points): 66 s on 16 vCPUs (Intel Xeon).", "Together these used 83 vCPU-minutes.", "Of these, the runs added for a study of the band edges with spin–orbit coupling (methods run: r²SCAN, r²SCAN+SOC) used 53 vCPU-minutes.", "A calculation may also rest on runs that weren't added for it."]}}